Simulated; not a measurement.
{"property": "capture of carriers at a defect's level", "host": "monoclinic HfO₂", "formula": "HfO2", "space_group": "P2_1/c", "defect": "Nb on a site of Hf next to Si on a site of Hf", "symbol": "Nb_Hf–Si_Hf", "level": "(+1/0)", "series": ["Capture at the levels of Nb_Hf–Si_Hf in monoclinic HfO₂", "Capture at the (+1/0) level of Nb_Hf in monoclinic HfO₂, alone and with a neighbouring defect", "Capture at the (+1/0) level of Si_Hf in monoclinic HfO₂, alone and with a neighbouring defect"], "method": "Every value is calculated by DFT, and not measured, in our plane-wave PAW DFT code. Each is under its method's name: the screened hybrid HSE06; DD-r²SCAN, which is r²SCAN with a share of 1/ε∞ = 0.22 of unscreened exact exchange; the middle-range hybrid HISS; or plain r²SCAN, whose gap is too narrow. The cell has 144 sites, on r²SCAN's lattice, with one mean-value k-point and smooth cutoffs centred on 510 eV (HSE06 and HISS) and 540 eV (DD-r²SCAN and r²SCAN). Each charge's start came from a search of many sites, shapes and spins in r²SCAN and HSE06, on an earlier build. HSE06 relaxed those starts. To find two states that a downhill path joins, one charge's structure is then given the other charge and relaxed. Each method relaxed both states at those spins, and followed each along the line through the minima, with closed shells kept unpolarised. Lower electronic states were searched for at both minima's structures, and not at the other points. The points take a looser SCF tolerance than the default, which moved a test's energy by under 0.2 meV. Where the carrier leaves its orbital on the defect, the difference of the two curves is extended as a straight line. Levels have Kumagai and Oba's correction (Phys. Rev. B 89, 195205), and count from that method's own band edges. The ions beyond the cell are added, as a second vibration that a point charge displaces, to the relaxation energies, Huang–Rhys factors, light, barriers and cross-sections. Cross-sections follow Alkauskas, Yan and Van de Walle (Phys. Rev. B 90, 075202), on each method's anharmonic curves. All take HSE06's electron–phonon coupling with the bands within 26 meV of the edge, uncorrected for the cell's charge, and a point charge's Sommerfeld factor at HSE06's harmonic mean mass. That analysis is by our own code. There is no spin–orbit coupling, dispersion term, vibrational entropy or narrowing of the gap by vibrations.", "lab_check": {"result": "This kind missed most of the marks that were set before it was compared with measurements. Only its levels passed. The figures are HSE06's, mostly for Si, Ge and GaN, and no gate oxide or silicon nitride was checked.", "levels": "Passed in HSE06 and DD-r²SCAN, and missed in the other two. 55 of 57 were found, and missed by 0.13 eV on average (10% of the gap), and by up to 0.67. DD-r²SCAN's missed by 0.13, HISS's by 0.18 and r²SCAN's by 0.28. Differences within a host missed by 0.14 eV, which is 90% of their mean size, though those over 0.2 eV had the right sign in 93% of pairs. The only three in oxides (Ga₂O₃ and ZnO) were all about 0.4 eV too shallow (34 to 71% of their depth). HSE06's gaps of GaN and AlN are 8% too narrow, and the other hybrids' 5 to 16% too wide. Oxides' gaps may be further off.", "relaxation_energies": "Missed. 20 were too large by 0.17 eV on average (53% of the measured mean), as an offset and not a factor, and the other hybrids' were larger still. In GaN about 0.07 eV of that comes from how the measured ones are defined. Changes within a host were good to 28%, and those over 0.1 eV had the right sign in 96% of pairs. Ten phonon energies were 37% too low, largely as they leave out the ions beyond the cell.", "light": "Missed. All 16 energies were too low, by 0.45 eV on average (17%; DD-r²SCAN's missed by 12% and HISS's by 11%) and by up to 1.3 in ZnO, though changes over 0.2 eV within a host all had the right sign. Ten widths in GaN were within 11% on average, but their order was unreliable.", "cross_sections": "Missed badly. 30 of 44 got a value. The 16 that release under three times their relaxation energy were off by a median factor of 10, and by up to 10⁵. The other 14 were off by a median factor of about 6,000, and by up to 10¹⁰ or more, nearly all too low, as were all 7 at attractive centres.", "barriers": "Missed. The cross-sections' own had a value for only 11, which missed by 0.02 eV on average, or as much as their size. Of the 16 classical barriers on the curves, 8 were under 0.1 eV, and the rest were 0.12 to 2.3 eV. So a high barrier or a small cross-section here doesn't show that the real capture is slow."}, "known_error": "A random sample, of 69 levels of 25 defects, was repeated in HSE06 in a cell about twice as large, at one k-point. In gaps over 2 eV the levels moved by 0.3% of the gap on average, the relaxation energies by 1.5% of their mean and the barriers by 5% of theirs. In narrower gaps those were 1.3%, 7% and 27%, the last mostly in a few cases. Cross-sections typically moved under twofold, but at worst by over 10⁵ (in Ge). By the later, fuller set of those repeats, about one in nine distances between the minima, and one in seven Huang–Rhys factors, moved by 10% or more. Searching 26 crossings in all coordinates changed their barriers by about 20% of their mean, and lowered 5 by over 0.1 eV. In a small cell, VASP's HSE06 repeated 172 sums of the two relaxation energies to 0.3% of their mean in the wider gaps, and to 0.5% in the narrower. In one more it ended in another electronic state, and was 55% higher. A barrier that rests on an extended curve is rough. Searching 61 defects again, with three times the random moves, found a lower state at 7 of their 183 stable charges (4%).", "definitions": "Q is the mass-weighted distance along the straight line from the higher charge's minimum (x = 0) to the lower's (x = 1). A charge's relaxation energy is its energy at the other's structure above its own minimum. Its phonon energy is from the cell's curvature along Q about that minimum, and its Huang–Rhys factor counts the phonons in its relaxation. A barrier on the curves is the least classical energy at which the two states meet, with the carrier at its band's edge. Tunnelling or a crossing off the line can make a real activation energy far lower, and a repulsive centre's field adds to it. Marcus's is (released − λ)²/4λ, for the mean relaxation energy λ, where the two are within twofold. A capture is inverted if it releases more than the final charge's relaxation energy. Light's energies are vertical ones, between the level and that band's edge. They're given where they lie in the gap and both charges keep the carrier on the defect, and don't show that it glows. A width is at half height, for a Gaussian. It takes one vibration along the line for all those in the cell, and so is narrower than they would give wherever soft and stiff ones both take part. A cross-section is for direct capture by many phonons alone, into one final structure, and is the coefficient over √(3kT/m), with the density-of-states mass. It leaves out capture through excited or hydrogen-like states, other vibrations, Auger capture and light, so a real one can be far larger. The carrier is taken to be in its band, though many oxides trap holes by themselves. A host's atom between the sites, with an empty site beside it, has sometimes just swung aside by about 1 Å, with its bonds whole. A small v is a vacancy.", "notes_with_values_in_HSE06_unless_they_name_another_method": ["In this host HSE06 traps a hole with no defect, about 0.11 eV from its band's edge. So a defect binds one only by as much as its level is deeper than that."], "band_gap_eV": {"HSE06": 5.72, "DD-r²SCAN": 6.58, "HISS": 6.58, "r²SCAN": 4.59}, "level_above_valence_band_eV": {"HSE06": 4.07, "DD-r²SCAN": 4.43, "HISS": 4.46, "r²SCAN": 3.43}, "distance_between_the_minima_u½Å": {"HSE06": 1.42, "DD-r²SCAN": 1.44, "HISS": 1.43, "r²SCAN": 1.37}, "longest_move_of_an_atom_Å": {"HSE06": 0.11, "DD-r²SCAN": 0.12, "HISS": 0.11, "r²SCAN": 0.11}, "part_of_each_relaxation_energy_from_ions_beyond_the_cell_eV": 0.28, "states": [{"charge": 1, "net_spin_μB": 0, "structure_in_HSE06": "One Si lies 0.53 Å from a 7-fold site of Hf, with 4 O at 1.64 to 1.72 Å. One Nb lies on a 7-fold site of Hf, with 7 O at 1.92 to 2.24 Å. Those two atoms are 3.82 Å apart.", "relaxation_energy_eV": {"HSE06": 0.92, "DD-r²SCAN": 0.96, "HISS": 1.01, "r²SCAN": 0.83}, "phonon_energy_meV": {"HSE06": 53, "DD-r²SCAN": 54, "HISS": 56, "r²SCAN": 50}, "Huang_Rhys_factor": {"HSE06": 16.0, "DD-r²SCAN": 16.0, "HISS": 16.0, "r²SCAN": 14.0}}, {"charge": 0, "net_spin_μB": 1, "structure_in_HSE06": "One Si lies 0.53 Å from a 7-fold site of Hf, with 4 O at 1.64 to 1.71 Å. One Nb lies on a 7-fold site of Hf, with 7 O at 2.00 to 2.27 Å. Those two atoms are 3.80 Å apart.", "relaxation_energy_eV": {"HSE06": 0.91, "DD-r²SCAN": 0.96, "HISS": 1.02, "r²SCAN": 0.8}, "phonon_energy_meV": {"HSE06": 51, "DD-r²SCAN": 52, "HISS": 54, "r²SCAN": 48}, "Huang_Rhys_factor": {"HSE06": 16.0, "DD-r²SCAN": 16.0, "HISS": 17.0, "r²SCAN": 14.0}}], "electron_capture": {"reaction": "Nb_Hf–Si_Hf(+1) + e⁻ → Nb_Hf–Si_Hf(0)", "centre": "attractive", "energy_released_eV": {"HSE06": 1.65, "DD-r²SCAN": 2.15, "HISS": 2.11, "r²SCAN": 1.16}, "barrier_rests_on_an_extended_curve_in": "DD-r²SCAN and r²SCAN", "barrier_on_the_curves_eV": {"r²SCAN": 0.05}, "Marcus's_barrier_eV": {"HSE06": 0.14, "DD-r²SCAN": 0.37, "HISS": 0.3, "r²SCAN": 0.04}, "emitted_light_eV": {"HSE06": 0.73, "DD-r²SCAN": 1.19, "HISS": 1.09, "r²SCAN": 0.36}, "its_width_at_0_K_eV": {"HSE06": 0.55, "DD-r²SCAN": 0.57, "HISS": 0.6}, "absorbed_light_that_frees_the_carrier_eV": {"HSE06": 2.57, "DD-r²SCAN": 3.11, "HISS": 3.13, "r²SCAN": 1.99}, "doubts_on_the_cross_section": "An attractive centre often captures much faster through its hydrogen-like states. A value over 2.7e-14 cm² passes what s-wave scattering allows at 300 K, so it only shows that the capture is very fast.", "direct_multiphonon_cross_section_at_300_K_cm²": {"HSE06": 3.6e-15, "DD-r²SCAN": 4.8e-17, "HISS": 2.2e-16, "r²SCAN": 3.5e-14}, "its_range_among_the_hybrids_in_decades": 1.9, "in_HSE06": {"coupling_eV_per_u½Å": 0.039, "coupling_taken_at": "Nb_Hf–Si_Hf(0)", "Sommerfeld_factor_at_300_K": 10.0, "coefficient_at_300_K_cm³_per_s": 3.4e-08, "cross_section_cm²": {"150 K": 4.8e-15, "450 K": 4e-15}, "its_activation_energy_near_300_K_eV": 0.0}}, "hole_capture": {"reaction": "Nb_Hf–Si_Hf(0) + h⁺ → Nb_Hf–Si_Hf(+1)", "centre": "neutral", "energy_released_eV": {"HSE06": 4.07, "DD-r²SCAN": 4.43, "HISS": 4.46, "r²SCAN": 3.43}, "barrier_on_the_curves_eV": {"HSE06": "over 2.5", "DD-r²SCAN": "over 2.5", "HISS": "over 2.5"}, "Marcus's_barrier_eV": {"HSE06": "over 2.5", "DD-r²SCAN": "over 2.5", "HISS": "over 2.5", "r²SCAN": 2.09}, "emitted_light_eV": {"HSE06": 3.15, "DD-r²SCAN": 3.47, "HISS": 3.45, "r²SCAN": 2.59}, "its_width_at_0_K_eV": {"HSE06": 0.56, "DD-r²SCAN": 0.57, "HISS": 0.59, "r²SCAN": 0.53}, "absorbed_light_that_frees_the_carrier_eV": {"HSE06": 4.99, "DD-r²SCAN": 5.39, "HISS": 5.48, "r²SCAN": 4.22}, "doubts_on_the_cross_section": "In HSE06 the capture releases over three times its relaxation energy, where one vibration gives far too little, and other routes usually take over.", "direct_multiphonon_cross_section_at_300_K_cm²": {"HSE06": "under 1e-24", "DD-r²SCAN": "under 1e-24", "HISS": "under 1e-24", "r²SCAN": "under 1e-24"}, "in_HSE06": {"coupling_eV_per_u½Å": 0.0052, "coupling_taken_at": "Nb_Hf–Si_Hf(+1)", "Sommerfeld_factor_at_300_K": 1.0}}, "agreement_between_methods": {"the_level_lies": {"in the gap's upper half": "HSE06, DD-r²SCAN, HISS and r²SCAN"}, "the_lower_barrier_on_the_curves_is": {"the electron's": "HSE06, DD-r²SCAN, HISS and r²SCAN"}, "the_electron's_capture_is": {"inverted": "HSE06, DD-r²SCAN, HISS and r²SCAN"}, "the_hole's_capture_is": {"inverted": "HSE06, DD-r²SCAN, HISS and r²SCAN"}, "range_of_λ_among_the_hybrids_as_percent_of_its_mean": 10}, "atoms_in_HSE06": {"orbital_that_takes_the_carrier": "By Löwdin's projections at x = 0.5 and one k-point, which can make like atoms differ, it has 73% on Nb1 (mostly d), and 1% on the half of the atoms that is furthest from the defect.", "bonds_and_near_distances_that_change_most_Å_from_+1_to_0": ["Hf2–O5 2.275 → 2.184", "O9–Nb1 2.113 → 2.203", "O6–Nb1 1.976 → 2.065", "O7–Nb1 1.979 → 2.064", "O5–Nb1 1.924 → 2.005", "Hf1–O5 2.224 → 2.150"], "columns": "atom | place at x = 0, in Å from the defect's middle | move to x = 1, in Å | moments at x = 0 and 1, in μB | Bader charges likewise", "nearest_atoms": ["Si1 | 1.37 -1.32 0.18 | 0.01 0.00 0.00 | 0.00 0.00 | 3.27 3.27", "Nb1 | -1.37 1.32 -0.18 | 0.02 -0.01 -0.01 | 0.00 0.77 | 2.96 2.58", "O1 | 2.63 -2.33 0.47 | 0.01 0.00 0.00 | 0.00 0.00 | -1.53 -1.53", "O2 | 1.96 0.04 -0.55 | 0.02 -0.01 -0.01 | 0.00 0.00 | -1.55 -1.55", "O3 | 0.34 -2.22 -0.82 | 0.01 -0.02 0.01 | 0.00 0.00 | -1.56 -1.57", "O4 | 1.41 -0.73 1.79 | 0.02 0.00 0.00 | 0.00 0.00 | -1.52 -1.53", "O5 | -0.96 0.05 1.20 | -0.01 -0.01 0.10 | 0.00 0.01 | -1.28 -1.33", "O6 | -2.50 2.78 0.51 | -0.03 0.04 0.05 | 0.00 0.03 | -1.30 -1.33", "O7 | -3.04 0.31 -0.46 | -0.05 -0.06 -0.03 | 0.00 0.03 | -1.30 -1.33", "O8 | -0.51 0.10 -1.55 | 0.04 -0.03 -0.04 | 0.00 0.02 | -1.31 -1.33", "O9 | 0.14 2.47 -1.12 | 0.08 0.03 -0.07 | 0.00 0.02 | -1.36 -1.39", "O10 | -2.19 2.10 -2.02 | 0.01 -0.01 0.00 | 0.00 0.00 | -1.33 -1.33", "O11 | -0.22 2.41 1.41 | 0.02 0.02 0.01 | 0.00 0.01 | -1.37 -1.38", "O12 | -0.37 -2.90 1.56 | 0.00 0.00 0.01 | 0.00 0.00 | -1.36 -1.36", "Hf1 | 0.38 0.88 2.77 | -0.02 0.00 -0.01 | 0.00 0.01 | 2.79 2.78", "Hf2 | -1.81 -1.68 2.41 | 0.01 0.02 0.00 | 0.00 0.00 | 2.78 2.78"]}, "curves_in_HSE06": {"columns": "x | Q in u½Å | the cell's energy in eV above its own minimum, of Nb_Hf–Si_Hf(+1) | of Nb_Hf–Si_Hf(0). Brackets mark a point that the curve leaves out, as one charge's electrons are changing their state there or before it, and a dash one that wasn't obtained.", "points": ["-1.89 | -2.68 | 2.614 | –", "-1.41 | -1.99 | 1.411 | –", "-0.94 | -1.33 | 0.609 | (2.170)", "-0.46 | -0.66 | 0.145 | 1.333", "0.00 | 0.00 | 0.000 | 0.629", "0.25 | 0.35 | 0.041 | 0.354", "0.50 | 0.71 | 0.163 | 0.157", "0.75 | 1.06 | 0.363 | 0.039", "1.00 | 1.42 | 0.640 | 0.000", "1.47 | 2.09 | 1.364 | 0.139", "1.98 | 2.81 | 2.435 | 0.598", "2.50 | 3.55 | 3.835 | 1.399", "3.05 | 4.33 | 5.631 | 2.600"]}, "host_crystal": {"primitive_cell_Å": ["5.1136 0.0000 -0.0068", "0.0000 5.1816 0.0000", "-0.8647 0.0000 5.2237"], "supercell_matrix": [[-1, 2, -1], [1, 2, 1], [2, -1, -1]], "nearest_image_Å": 12.4, "means_over_directions_in_r²SCAN": {"optical_permittivity": 4.55, "static_permittivity": 17.6, "mean_longitudinal_optical_phonon_meV": 83}, "masses_of_one_band_and_valley_in_HSE06": {"electron": {"density_of_states": 1.6, "harmonic_mean": 1.3}, "hole": {"density_of_states": 3.1, "harmonic_mean": 2.7}}}, "run_times": ["HSE06 relaxation and search for lower electronic states in our DFT code, 3 runs (144 atoms): 31 to 41 s each on one H100.", "HSE06 in our DFT code: both charges' relaxations, the points of both curves, and the searches for lower electronic states (144 atoms): 284 s on one H100.", "HSE06 relaxation of the perfect supercell, and band edges in the primitive cell, in our DFT code (144 atoms): 19 s on one H200.", "HSE06 electron–phonon couplings with the band edges in our DFT code (144 atoms): 167 s on one H100.", "DD-r²SCAN in our DFT code: both charges' relaxations, the points of both curves, and the searches for lower electronic states (144 atoms): 302 s on one H100.", "DD-r²SCAN relaxation of the perfect supercell, and band edges in the primitive cell, in our DFT code (144 atoms): 17 s on one H200.", "HISS in our DFT code: both charges' relaxations, the points of both curves, and the searches for lower electronic states (144 atoms): 340 s on one H100.", "HISS relaxation of the perfect supercell, and band edges in the primitive cell, in our DFT code (144 atoms): 49 s on one H200.", "r²SCAN in our DFT code: both charges' relaxations, the points of both curves, and the searches for lower electronic states (144 atoms): 1,164 s on 32 vCPUs (Intel Xeon 6975P-C).", "r²SCAN relaxation of the perfect supercell, and band edges in the primitive cell, in our DFT code (144 atoms): 20 s on 32 vCPUs (AMD EPYC)."]}